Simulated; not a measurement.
{"material": "amorphous La₀.₆Y₀.₄O₀.₉₁N₀.₃₉ on GaN", "family": "amorphous insulators on GaN and silicon carbide", "design": {"channel": "GaN", "host": "La", "guest": "Y", "share": 0.4, "nitrogen": 0.3}, "what": "one cell of amorphous La₀.₆Y₀.₄O₀.₉₁N₀.₃₉", "formula": "La24Y16N16O36", "method": "Quenched from the melt with the learned potential PET-MAD, which also gave the vibrations, and relaxed with its cell in r²SCAN (our DFT code). The gap with vibrations is from one snapshot, so its difference from the gap at rest is noisy. A gap is at Γ. It passes over one filled level for every 20 anions, and up to as many empty ones that are spread over fewer than ten atoms. The optical permittivity is from r²SCAN in VASP.", "check_against_measurements": {"summary": "Barriers for holes were compared with 18 photoemission values from three groups, mostly of simple oxides on GaN. A change of insulator within one group's values was 0.63 eV off, against 1.03 eV for predicting no change, but among the metal oxides alone it was hardly better than predicting no change. Barriers for electrons failed the same check (1.6 eV off, no better than no change), and oxynitrides, the interface's own dipole and the other properties are unchecked.", "properties": {"barrier for holes": {"bar": "missed, with an error in a change of 0.63 eV, where 0.5 was allowed and predicting no change gives 1.03", "least_change_taken_as_resolved": "0.65 eV"}}, "failed": {"barrier for electrons": "an error in a change of 1.63 eV, against a bar of 0.50 and 1.60 for predicting no change"}}, "known_limit": "Against 12 measured cases on GaN and SiC, ten of this method's conduction edges were within about 0.8 eV, as often high as low. MgO's was about 3 eV too low, and that of an oxide of Al and Ti 1.5 eV too high. So a change in the barrier for electrons between insulators was no better than predicting none.", "caveats": ["By our own rule, a cell is partly crystallised if its cations' strongest Bragg peak is over half a perfect crystal's. Glassy ones have 0.15 to 0.4 of it, and some lie between.", "The hybrid's gaps of these glasses can miss those of real films by about 2 eV either way. Silica's is 9.9 eV against a measured 8.9 (Afanas'ev and Stesmans, 2000), and MgO's barriers on GaN are 2.3 eV for holes and 0.1 for electrons, against a measured 1.2 and 2.8 (Supardan and colleagues, 2019)."], "quench_ps": 13.8, "partly_crystallised": false, "density_g_cm3": 5.371, "optical_permittivity_zz": 4.816, "gap_ev": {"r2scan": 2.121, "hse06": 2.851, "dielectric_dependent_pbe0": 3.278, "dielectric_dependent_pbe0_with_vibrations": 3.078}, "cations": {"La": {"anions_around": 5.375, "median_bond_angstrom": 2.451}, "Y": {"anions_around": 5.5, "median_bond_angstrom": 2.316}}, "largest_force_left_ev_angstrom": 0.035, "structure_from_learned_potential": {"lattice_angstrom": [[12.023, 0.0, 0.0], [0.0, 12.023, 0.0], [0.0, 0.0, 12.023]], "sites_fractional": [["N", 0.775, 0.5893, 0.2853], ["La", 0.8188, 0.834, 0.7983], ["O", 0.3933, 0.8679, 0.0213], ["O", 0.2703, 0.1469, 0.4656], ["O", 0.9149, 0.4441, 0.4894], ["O", 0.5886, 0.7949, 0.2003], ["O", 0.1895, 0.8271, 0.1483], ["La", 0.3208, 0.2324, 0.2813], ["La", 0.0377, 0.1918, 0.1437], ["La", 0.9313, 0.509, 0.1764], ["N", 0.6052, 0.4744, 0.8], ["N", 0.0974, 0.5804, 0.2495], ["Y", 0.8723, 0.7233, 0.3892], ["La", 0.1723, 0.2472, 0.6117], ["Y", 0.2827, 0.9994, 0.1244], ["N", 0.1781, 0.113, 0.2354], ["O", 0.9318, 0.0201, 0.0911], ["Y", 0.1088, 0.0772, 0.3995], ["O", 0.6251, 0.7794, 0.7293], ["La", 0.3977, 0.7651, 0.1962], ["Y", 0.0193, 0.8557, 0.0797], ["O", 0.9297, 0.6869, 0.0695], ["O", 0.3766, 0.5851, 0.625], ["N", 0.3937, 0.9475, 0.2754], ["O", 0.0562, 0.8157, 0.9083], ["Y", 0.7329, 0.4993, 0.4513], ["N", 0.6939, 0.0572, 0.1625], ["O", 0.1958, 0.5899, 0.9543], ["Y", 0.5432, 0.304, 0.8097], ["O", 0.185, 0.3132, 0.0942], ["La", 0.0835, 0.0077, 0.8214], ["La", 0.1363, 0.7869, 0.6154], ["La", 0.7646, 0.1579, 0.741], ["N", 0.5691, 0.1782, 0.6688], ["O", 0.881, 0.0334, 0.835], ["N", 0.7792, 0.892, 0.4114], ["La", 0.5823, 0.9767, 0.3009], ["O", 0.7709, 0.8524, 0.9893], ["La", 0.5644, 0.804, 0.9454], ["O", 0.7677, 0.6581, 0.5386], ["O", 0.5935, 0.3981, 0.0792], ["La", 0.2721, 0.2287, 0.9469], ["O", 0.3893, 0.1556, 0.0902], ["N", 0.0336, 0.6641, 0.4793], ["Y", 0.127, 0.757, 0.3207], ["O", 0.731, 0.306, 0.4734], ["La", 0.2223, 0.4982, 0.1283], ["O", 0.519, 0.186, 0.3122], ["O", 0.8636, 0.6292, 0.8061], ["O", 0.1048, 0.6296, 0.7426], ["O", 0.3112, 0.7322, 0.3778], ["La", 0.59, 0.5278, 0.2135], ["La", 0.264, 0.7779, 0.9071], ["N", 0.1303, 0.9053, 0.4543], ["O", 0.9427, 0.4659, 0.9887], ["O", 0.1606, 0.0492, 0.9929], ["N", 0.6492, 0.6245, 0.0245], ["La", 0.3678, 0.548, 0.4414], ["Y", 0.0889, 0.4778, 0.4057], ["N", 0.5474, 0.4719, 0.4147], ["N", 0.0024, 0.1665, 0.551], ["La", 0.7559, 0.4923, 0.9184], ["Y", 0.5328, 0.6202, 0.7159], ["Y", 0.7562, 0.7316, 0.1262], ["N", 0.377, 0.379, 0.8747], ["La", 0.553, 0.2694, 0.4803], ["Y", 0.0148, 0.6261, 0.9165], ["O", 0.2615, 0.4135, 0.346], ["La", 0.528, 0.9966, 0.709], ["N", 0.6883, 0.2142, 0.9058], ["La", 0.9544, 0.5666, 0.6332], ["La", 0.9074, 0.9854, 0.5423], ["Y", 0.8484, 0.9858, 0.2533], ["O", 0.4075, 0.5662, 0.1426], ["La", 0.3343, 0.9295, 0.4496], ["O", 0.6277, 0.9774, 0.8641], ["O", 0.7412, 0.9666, 0.6471], ["O", 0.9396, 0.1156, 0.3264], ["O", 0.2397, 0.8936, 0.749], ["O", 0.1738, 0.1797, 0.7848], ["Y", 0.4787, 0.5177, 0.9646], ["O", 0.154, 0.438, 0.5919], ["O", 0.9515, 0.8262, 0.2533], ["O", 0.9759, 0.8725, 0.6776], ["La", 0.261, 0.5134, 0.7638], ["Y", 0.9022, 0.2695, 0.4284], ["La", 0.5776, 0.2089, 0.1054], ["O", 0.9961, 0.3492, 0.2889], ["Y", 0.7677, 0.0387, 0.9886], ["O", 0.5196, 0.9198, 0.5201], ["N", 0.4284, 0.6667, 0.8605], ["Y", 0.6714, 0.8244, 0.5486]]}, "structure_after_r2scan": {"lattice_angstrom": [[12.116, 0.584, -0.333], [0.584, 11.835, 0.667], [-0.333, 0.667, 12.057]], "sites_fractional": [["N", 0.7959, 0.5773, 0.2949], ["La", 0.8199, 0.8371, 0.8166], ["O", 0.3676, 0.8699, 0.0194], ["O", 0.2737, 0.1005, 0.4614], ["O", 0.9201, 0.4368, 0.5459], ["O", 0.5884, 0.7893, 0.1757], ["O", 0.172, 0.8264, 0.1401], ["La", 0.3171, 0.1931, 0.2745], ["La", 0.0357, 0.2028, 0.1011], ["La", 0.9652, 0.4912, 0.2081], ["N", 0.5983, 0.5021, 0.8027], ["N", 0.1396, 0.5574, 0.2908], ["Y", 0.8585, 0.7292, 0.3881], ["La", 0.2965, 0.2393, 0.586], ["Y", 0.2567, 0.9962, 0.1164], ["N", 0.1522, 0.1021, 0.2298], ["O", 0.9255, 0.0408, 0.0818], ["Y", 0.1004, 0.0756, 0.4056], ["O", 0.642, 0.794, 0.7401], ["La", 0.3952, 0.7609, 0.2004], ["Y", 0.9941, 0.8529, 0.0653], ["O", 0.9501, 0.6632, 0.0879], ["O", 0.3798, 0.6123, 0.6168], ["N", 0.3852, 0.9402, 0.2732], ["O", 0.027, 0.7951, 0.9028], ["Y", 0.7338, 0.4939, 0.4648], ["N", 0.6876, 0.0627, 0.14], ["O", 0.204, 0.5858, 0.9675], ["Y", 0.54, 0.3333, 0.7804], ["O", 0.2076, 0.3206, 0.1131], ["La", 0.0873, 0.0663, 0.7744], ["La", 0.0913, 0.7945, 0.6149], ["La", 0.7689, 0.1824, 0.7115], ["N", 0.498, 0.2171, 0.6379], ["O", 0.8774, 0.0381, 0.814], ["N", 0.7564, 0.906, 0.394], ["La", 0.5788, 0.9674, 0.2729], ["O", 0.8076, 0.8618, 0.0064], ["La", 0.5503, 0.8114, 0.9586], ["O", 0.7489, 0.6566, 0.5314], ["O", 0.6137, 0.3997, 0.0749], ["La", 0.271, 0.2497, 0.9392], ["O", 0.3787, 0.1387, 0.0765], ["N", 0.0199, 0.6643, 0.4825], ["Y", 0.1211, 0.7497, 0.3217], ["O", 0.7448, 0.294, 0.5125], ["La", 0.2469, 0.4982, 0.1461], ["O", 0.5206, 0.179, 0.2818], ["O", 0.8618, 0.6189, 0.8314], ["O", 0.0908, 0.6071, 0.7471], ["O", 0.3099, 0.7167, 0.3673], ["La", 0.6095, 0.5276, 0.2057], ["La", 0.245, 0.7799, 0.91], ["N", 0.1269, 0.8909, 0.4475], ["O", 0.9596, 0.4308, 0.0291], ["O", 0.1415, 0.1033, 0.9782], ["N", 0.667, 0.6304, 0.023], ["La", 0.3702, 0.5288, 0.4496], ["Y", 0.0856, 0.4845, 0.4582], ["N", 0.5607, 0.4761, 0.4004], ["N", 0.0018, 0.1244, 0.5854], ["La", 0.7536, 0.4816, 0.9324], ["Y", 0.5225, 0.665, 0.7142], ["Y", 0.771, 0.7242, 0.1287], ["N", 0.3957, 0.3851, 0.8806], ["La", 0.5568, 0.2711, 0.4444], ["Y", 0.0197, 0.6043, 0.9327], ["O", 0.3602, 0.3303, 0.4059], ["La", 0.532, 0.0122, 0.6996], ["N", 0.6921, 0.23, 0.869], ["La", 0.9166, 0.5905, 0.6538], ["La", 0.8652, 0.0043, 0.5269], ["Y", 0.8495, 0.0046, 0.2427], ["O", 0.4222, 0.5709, 0.1324], ["La", 0.3336, 0.8921, 0.4522], ["O", 0.6228, 0.9767, 0.8714], ["O", 0.7034, 0.0132, 0.6268], ["O", 0.9096, 0.1195, 0.3565], ["O", 0.1875, 0.8989, 0.7439], ["O", 0.2236, 0.1925, 0.7595], ["Y", 0.4814, 0.5254, 0.9578], ["O", 0.2328, 0.439, 0.5785], ["O", 0.9343, 0.8221, 0.2443], ["O", 0.8892, 0.8191, 0.6328], ["La", 0.2721, 0.5242, 0.7461], ["Y", 0.9209, 0.2704, 0.4704], ["La", 0.5578, 0.2173, 0.0884], ["O", 0.0319, 0.3432, 0.3587], ["Y", 0.7607, 0.0539, 0.9716], ["O", 0.5085, 0.8886, 0.5478], ["N", 0.4218, 0.6948, 0.8563], ["Y", 0.6824, 0.8317, 0.5594]]}, "run_times": ["r²SCAN and HSE06 on the channel's crystal in our DFT code (4 atoms): 11 s on 16 vCPUs (Intel Xeon).", "melt, quench and vibrations of the glass with PET-MAD, 6 runs (92 atoms): 1,525 to 1,939 s each on 4 vCPUs (AMD EPYC).", "r²SCAN relaxation of the glass in our DFT code, 6 runs (92 atoms): 209 to 1,640 s each on 16 vCPUs (AMD EPYC, Intel Xeon).", "levels of the glass in our DFT code, once with HSE06 and twice with dielectric-dependent PBE0, 6 runs (92 atoms): 271 to 1,135 s each on 16 vCPUs (AMD EPYC, Intel Xeon).", "melt and quench of the insulator on the channel with PET-MAD, 10 runs (275 atoms): 902 to 1,723 s each on 16 vCPUs (AMD EPYC).", "r²SCAN relaxation of the stack in our DFT code, 10 runs (365 atoms): 651 to 1,930 s each on 16 vCPUs (AMD EPYC, Intel Xeon)."]}